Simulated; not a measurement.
{"material": "6 layers of WSe₂, stacked as AbA BcB CaC AbA BcB AbA", "series": ["6 layers of WSe₂: the stacking changes"], "method": "Plane-wave PAW DFT in VASP, with static nuclei and a dipole correction, for a free-standing stack. It's relaxed in r²SCAN+rVV10 at 380 eV and 12×12 k-points, and again in each of rev-vdW-DF2, optB86b-vdW and LDA, on that method's own lattice. The lattice is the lone layer's. HSE06-D3(BJ) gives single points on the r²SCAN+rVV10 structures, at 350 eV and 6×6 k-points. Levels are generalised Kohn–Sham ones, on the mesh and the lines of symmetry, or for HSE06 on its mesh and at the main method's edges and valleys. Spin–orbit coupling is left out unless it's named, and starts with spin were tried in r²SCAN+rVV10. Each layer's type of structure is assumed, and it may never have been made in that form. The stacking is chosen, and keeps its threefold symmetry. It needn't be the lowest. The FFT grids are set by hand, so that compared runs share them, and VASP warns wherever one is under its accurate size.", "definitions": "A stacking's letters are its planes' sites from the bottom, with capitals for the anions and a space between layers. Two layers are parallel if the sites run the same way from the first plane of each to its second. The binding energy is against the layers alone on the same lattice, per area of one interface, and a spacing is between the facing planes of atoms. The potential's step is the electrostatic potential in the vacuum above less that below, and so is positive where the dipole points up. An electron's vacuum level is that much higher below than above. The polarisation is the dipole per area, which is ε₀ times the step. The moved electrons are those that cross the middle of a gap as the layers are put together.", "known_errors": ["Against measurements, r²SCAN+rVV10's mean absolute error, as a share of their mean, is 16% for the steps of BN's and four dichalcogenides' parallel stacks of 2 to 6 layers (chiefly Wang et al., arXiv:2108.07659, and Cao et al., arXiv:2407.20303; 14 values, mostly too low; 18% in changes between like cases, with 13 of 16 the right way; mark met); 0.3% for hexagonal layers' lattice constants, against their bulk crystals' (11 values, mostly too high; 2.2% in changes between like cases, with 53 of 53 the right way; mark met); 1.6% for the distances between layers' middles, against their bulk crystals' (13 values, mostly too high; 3.4% in changes between like cases, with 67 of 67 the right way; mark met). The marks are our own, and were set beforehand.", "r²SCAN+rVV10's steps are 10% off measured ones in bilayers and 20% in thicker stacks, for BN and dichalcogenides. It puts MoS₂'s above those of WS₂, MoSe₂ and WSe₂, where the one study of all four puts it lowest.", "The LDA has no long-range dispersion. Its binding energies in an early sample of bilayers differ from r²SCAN+rVV10's by 34% (144 cases, mostly below, and 50% at worst).", "Band edges and gaps weren't checked against measurements. These methods' gaps, HSE06's included, are usually under a free layer's quasiparticle gap."], "layers": [{"layer": "WSe₂", "structure": "trigonal prismatic (H)", "r²SCAN+rVV10": {"own_lattice_constant_A": 3.303, "strain_percent": 0.0, "size_of_its_own_step_V": 0.0}}], "each_layer_against_the_one_below": ["parallel", "parallel", "parallel", "parallel", "parallel"], "lattice_constant_A": {"r²SCAN+rVV10": 3.303, "rev-vdW-DF2": 3.299, "optB86b-vdW": 3.297, "LDA": 3.252}, "binding_energy_meV_per_A2": {"r²SCAN+rVV10": 21.93, "LDA": 12.45}, "spacings_from_the_bottom_A": {"r²SCAN+rVV10": [3.276, 3.268, 3.267, 3.267, 3.275], "rev-vdW-DF2": [3.182, 3.183, 3.185, 3.183, 3.182], "optB86b-vdW": [3.197, 3.198, 3.199, 3.198, 3.197], "LDA": [3.076, 3.086, 3.088, 3.086, 3.076]}, "potential's_step_mV": {"r²SCAN+rVV10": -146.8, "rev-vdW-DF2": -160.0, "optB86b-vdW": -151.7, "LDA": -196.7, "HSE06-D3(BJ)": -138.3}, "methods_agree_on_its_sign": "yes", "polarisation_pC_per_m": {"r²SCAN+rVV10": -1.3, "rev-vdW-DF2": -1.417, "optB86b-vdW": -1.343, "LDA": -1.742, "HSE06-D3(BJ)": -1.225}, "rise_of_the_mean_potential_at_the_atoms_from_each_layer_to_the_next_mV": {"r²SCAN+rVV10": [-40.1, -48.6, -49.0, -47.9, 38.8], "rev-vdW-DF2": [-42.8, -53.4, -53.2, -51.6, 40.9], "rev-vdW-DF2 with spin–orbit coupling": [-42.5, -52.9, -52.9, -50.9, 40.4], "optB86b-vdW": [-41.0, -50.6, -50.5, -48.8, 39.1], "LDA": [-52.5, -65.9, -65.4, -62.6, 49.7], "HSE06": [-37.1, -45.9, -46.1, -45.2, 36.0]}, "electrons_moved_up_across_each_gap_1e12_per_cm2": {"r²SCAN+rVV10": [1.34, 1.45, 1.45, 1.47, -1.36]}, "gap_eV": {"r²SCAN+rVV10": 1.177, "rev-vdW-DF2": 0.978, "rev-vdW-DF2 with spin–orbit coupling": 0.825, "optB86b-vdW": 1.011, "LDA": 0.876, "HSE06": 1.574}, "valence_and_conduction_edges_against_the_vacuum_above_eV": {"r²SCAN+rVV10": [-5.056, -3.879], "rev-vdW-DF2": [-5.075, -4.096], "rev-vdW-DF2 with spin–orbit coupling": [-5.021, -4.196], "optB86b-vdW": [-5.041, -4.03], "LDA": [-5.049, -4.172], "HSE06": [-5.232, -3.658]}, "their_places": {"r²SCAN+rVV10": ["Γ, with 0%, 2%, 12%, 35%, 40% and 10% on the layers from the bottom", "0.56 of the way from Γ to K, with 23%, 38%, 26%, 10%, 3% and 1% on the layers from the bottom"], "rev-vdW-DF2 with spin–orbit coupling": ["Γ, with 0%, 2%, 10%, 34%, 44% and 11% on the layers from the bottom", "0.56 of the way from Γ to K, with 27%, 38%, 24%, 9%, 2% and 1% on the layers from the bottom"], "HSE06": ["Γ, with 0%, 3%, 14%, 35%, 38% and 9% on the layers from the bottom", "0.56 of the way from Γ to K, with 21%, 36%, 27%, 12%, 4% and 1% on the layers from the bottom"]}, "r²SCAN+rVV10_structure": {"cell_A": [[2.8606, -1.6516, 0.0], [2.8606, 1.6516, 0.0], [0.0, 0.0, 51.0]], "fractional_positions": {"Se": "0.0000 0.0000 0.1435; 0.0000 0.0000 0.2089; 0.3333 0.3333 0.2731; 0.3333 0.3333 0.3385; 0.6667 0.6667 0.4026; 0.6667 0.6667 0.4680; 0.0000 0.0000 0.5320; 0.0000 0.0000 0.5974; 0.3333 0.3333 0.6615; 0.3333 0.3333 0.7269; 0.0000 0.0000 0.7911; 0.0000 0.0000 0.8565", "W": "0.3333 0.3333 0.1762; 0.6667 0.6667 0.3058; 0.0000 0.0000 0.4353; 0.3333 0.3333 0.5647; 0.6667 0.6667 0.6942; 0.3333 0.3333 0.8238"}}, "run_times": ["r²SCAN+rVV10 relaxation in VASP, 3 runs (3 atoms): 64 to 159 s each on 8 vCPUs (AMD EPYC).", "r²SCAN+rVV10 relaxation in VASP (18 atoms): 2,361 s on 16 vCPUs (AMD EPYC).", "r²SCAN+rVV10 single point and bands in VASP (18 atoms): 560 s on 32 vCPUs (AMD EPYC).", "rev-vdW-DF2 relaxation in VASP, 2 runs (3 atoms): 74 to 81 s each on 8 vCPUs (AMD EPYC).", "rev-vdW-DF2 relaxation in VASP (18 atoms): 403 s on 16 vCPUs (AMD EPYC).", "rev-vdW-DF2 single point and bands in VASP (18 atoms): 147 s on 32 vCPUs (AMD EPYC).", "rev-vdW-DF2 single point and bands with spin–orbit coupling in VASP (18 atoms): 1,222 s on 32 vCPUs (AMD EPYC).", "optB86b-vdW relaxation in VASP, 2 runs (3 atoms): 79 to 81 s each on 8 vCPUs (AMD EPYC, Intel Xeon).", "optB86b-vdW relaxation in VASP (18 atoms): 421 s on 16 vCPUs (AMD EPYC).", "optB86b-vdW single point and bands in VASP (18 atoms): 206 s on 32 vCPUs (AMD EPYC).", "LDA relaxation in VASP, 2 runs (3 atoms): 29 to 35 s each on 8 vCPUs (AMD EPYC).", "LDA relaxation in VASP (18 atoms): 565 s on 16 vCPUs (AMD EPYC).", "LDA single point and bands in VASP (18 atoms): 190 s on 32 vCPUs (AMD EPYC).", "r²SCAN+rVV10 single points with spin in VASP (18 atoms): 1,629 s on 16 vCPUs (AMD EPYC).", "r²SCAN+rVV10 single points of the layers, together and alone, in VASP (18 atoms): 1,118 s on 16 vCPUs (AMD EPYC).", "HSE06-D3(BJ) single point in VASP (18 atoms): 1,561 s on 32 vCPUs (AMD EPYC)."]}